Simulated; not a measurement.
{"formula": "CuFeO2", "space_group": "P6_3/mmc", "property": "thermal expansion", "method": {"name": "the quasi-harmonic approximation to first order (Grüneisen's relation), by finite displacements in r²SCAN+U", "program": "The DFT code for the forces and stresses, with our own scripts for the phonons and their sums", "known_error": "In our test of r²SCAN on 31 insulators without moments, mostly simple and all bonded in three dimensions, the mean coefficient near 300 K was typically 9% from the measured one, and nine in ten were within 20%, while the seven whose axes were compared, all uniaxial, were typically 1 × 10⁻⁶/K off along an axis and 4 at worst, which a crystal that expands more may exceed."}, "notes": ["The phonons are frozen waves at 2 special wavevectors, in supercells of up to 64 atoms, with the crystal pulled and pushed by up to 0.8%.", "The modes and the stiffness are kept as at 0 K, so above 300 K a real crystal's coefficient usually rises further than these do.", "The full quasi-harmonic approximation, which lets the crystal soften as it swells and here, as a simplification, takes each frequency as a straight line in the strain, tends to overshoot in insulators.", "The listed modes are at the volume of 0 K, and their Grüneisen parameters are for pressure from all sides. A single mode's is less sure than a group's, above all at a low frequency.", "Left out are defects, melting and other changes of phase, and any anharmonicity beyond the modes' shift with strain.", "The spins are held in their order of 0 K at every temperature, so the change of volume as that order is lost, as in Invar, is left out too, as is their heat capacity.", "Heat's excitation of an ion's low-lying d or f levels isn't calculated, so where such levels are unequally filled the axes can be far off.", "A mean coefficient is over the directions, and at one temperature unless a range is named. The bulk moduli are Reuss's bound. Those at 0 and 300 K are the static lattice's at those temperatures' volumes, so they have only the softening that comes from swelling. The modes are grouped by frequency, and their Grüneisen parameters are weighted by heat capacity. Those, the thermal pressures and any compliances are at the volume of 0 K with zero-point motion, and the mean coefficient is the thermal pressure over three times the modulus there.", "Wavevectors q are in the reciprocal axes of the conventional cell.", "The remaining notes are on the crystal's structure and ground state.", "r²SCAN binds monovalent Cu in oxides too weakly against divalent Cu and the metal, by about 0.1 eV for each Cu atom in our test against measurement. So it makes Cu₂O unstable against CuO and Cu, though the real one is stable.", "In our tests on oxides, the gap in r²SCAN with a U missed measured ones by 0.5 eV on average, and was about as often too wide as too narrow.", "r²SCAN+U can choose the wrong magnetic order, or give one to a crystal that really has none."], "caution": "Some of these results are doubtful; see the notes after them.", "structure": {"cell": {"a": 3.04, "c": 11.422}, "sites": [["Cu", "2c", "1/3", "2/3", 0.25], ["Fe", "2a", 0, 0, 0], ["O", "4f", "1/3", "2/3", 0.0901]], "relaxed_in": "r²SCAN+U (U = 2.5 eV on Fe)", "starting_structure": "a measured one from the Crystallography Open Database"}, "values": {"mean_linear_expansion_at_300_K_1e-6_per_K": 6.1, "expansion_by_axis_at_300_K_1e-6_per_K": {"a": 9.2, "b": 9.2, "c": -0.1}, "thermal_pressure_by_axis_at_300_K_MPa_per_K": {"a": 2.7, "b": 2.7, "c": 2.1}, "compliances_at_0_K_per_TPa": {"S11 + S12": 4.2, "S13": -1.08, "S33": 2.75}, "mean_linear_expansion_by_temperature_1e-6_per_K": {"100 K": 1.7, "200 K": 4.5, "300 K": 6.1, "400 K": 6.9, "500 K": 7.3, "700 K": 7.7, "1000 K": 7.9, "1300 K": 8.0}, "mean_linear_expansion_from_300_to_1000_K_1e-6_per_K": 7.5, "fully_quasi_harmonic_expansion_at_300_K_1e-6_per_K": 6.2, "mean_gruneisen_parameter_at_300_K": 0.93, "mean_frequency_by_third_of_the_modes_cm-1": {"lowest": 114, "middle": 316, "highest": 541}, "gruneisen_parameter_by_third_of_the_modes": {"lowest": 0.3, "middle": 1.3, "highest": 1.3}, "part_of_mean_expansion_by_third_of_the_modes_1e-6_per_K": {"lowest": 0.9, "middle": 3.0, "highest": 2.1}, "thermal_pressure_at_300_K_MPa_per_K": 2.7, "zero_point_swelling_percent_of_volume": 0.69, "volume_at_300_K_Å3_per_atom": 11.53, "density_at_300_K_g_per_cm3": 5.45, "static_bulk_modulus_GPa": 149, "bulk_modulus_at_0_K_GPa": 146, "bulk_modulus_at_300_K_GPa": 145, "heat_capacity_at_constant_pressure_at_300_K_J_per_K_mol_atoms": 19.9, "specific_heat_at_300_K_J_per_g_K": 0.527, "calculated_wavevectors": [{"at": "q = (1/8, 0, 1/2)", "percent_of_zone": 50.0, "modes_as_cm-1_and_gruneisen_parameter": [[64, 0.0], [64, 0.0], [70, 0.4], [70, 0.4], [77, 0.4], [77, 0.4], [96, 0.0], [96, 0.0], [123, 0.0], [123, 0.0], [131, 0.4], [131, 0.4], [142, 0.3], [142, 0.3], [154, 0.8], [154, 0.8], [165, 0.6], [165, 0.6], [222, 1.09], [222, 1.09], [303, 1.2], [303, 1.2], [317, 1.84], [317, 1.84], [331, 1.39], [331, 1.39], [338, 1.59], [338, 1.59], [368, 1.2], [368, 1.2], [369, 1.25], [369, 1.25], [388, 1.4], [388, 1.4], [417, 1.53], [417, 1.53], [441, 1.42], [441, 1.42], [492, 1.26], [492, 1.26], [599, 1.21], [599, 1.21], [620, 1.25], [620, 1.25], [660, 1.19], [660, 1.19], [697, 1.13], [697, 1.13]]}, {"at": "q = (3/8, 1/8, 1/2)", "percent_of_zone": 50.0, "modes_as_cm-1_and_gruneisen_parameter": [[69, 0.6], [69, 0.6], [69, 0.6], [69, 0.6], [94, 0.0], [94, 0.0], [95, 0.1], [95, 0.1], [138, 0.1], [138, 0.1], [139, 0.1], [139, 0.1], [192, 0.93], [192, 0.93], [194, 0.94], [194, 0.94], [217, 1.07], [217, 1.07], [219, 1.06], [219, 1.06], [346, 1.34], [346, 1.34], [347, 1.35], [347, 1.35], [352, 1.72], [352, 1.72], [352, 1.72], [352, 1.72], [399, 1.51], [399, 1.51], [403, 1.49], [403, 1.49], [417, 1.52], [417, 1.52], [418, 1.5], [418, 1.5], [489, 1.22], [489, 1.22], [491, 1.21], [491, 1.21], [597, 1.19], [597, 1.19], [607, 1.2], [607, 1.2], [646, 1.21], [646, 1.21], [657, 1.21], [657, 1.21]]}]}, "measured": ["Measured on CuFeO2 (delafossite): bulk modulus 156 GPa (powder, 3rd-order Birch-Murnaghan fit to 10 GPa, high-pressure XRD).", "Measured on CuFeO2 (3-layer polytype, R-3m): bulk modulus 156 GPa (powder, high-pressure XRD to 10 GPa).", "Measured on CuFeO2 (delafossite, R-3m): bulk modulus 156 GPa (powder, 3rd-order Birch-Murnaghan fit, high-pressure XRD).", "Measured on CuFeO2 (delafossite, R-3m): density 5.41 g/cm³ (natural mineral).", "Measured on CuFeO2 (delafossite, R-3m): density 5.52 g/cm³ (synthetic).", "Measured on CuFeO2 (R-3m): heat capacity 19.13 cal/(mol K) (298 K).", "Measured on CuFeO2 (R-3m): heat capacity 19.13 cal/(mol K), or 20.01 J/(K·mol of atoms) (298 K).", "Measured: volume 11.42 Å³/atom (diffraction)."], "ground_state": {"method": "r²SCAN+U", "program": "dft", "energy_above_hull_meV_per_atom": 12, "magnetic_order": "antiferromagnetic"}, "notes_on_the_results": {"notes": ["The wavevectors were chosen by the learned potential PET-OMat, which gives 2.6 × 10⁻⁶/K for the mean coefficient at 300 K, on a structure that the potential relaxed and DFT didn't. DFT's coefficient is far from that, so how much is missed by sampling so few wavevectors isn't known.", "The Grüneisen parameter of each group of modes may be off by 0.4 or more.", "Modes with a negative Grüneisen parameter cancel under 1% of what the rest adds to the mean coefficient.", "In DFT the crystal has no imaginary mode at the wavevectors that were calculated for these numbers, near the volume that zero-point motion gives it. It is stable throughout the zone in the learned potential PET-OMat, on a structure that the potential relaxed and DFT didn't.", "The modes are counted in a larger cell than the crystal's primitive one, so each listed wavevector also has those that are folded onto it.", "A separate calculation of its harmonic spectrum, by frozen waves, found no imaginary mode at its own wavevectors.", "The remaining notes are on the crystal's structure and ground state.", "In its magnetic order, a distortion strains the crystal by up to 0.2%, which is averaged out in the structure that is given."]}, "run_times": {"this_property": ["The learned potential PET-OMat, relaxation, and quasi-harmonic phonons in supercells (16-atom unit cell): 5.0 min on 4 vCPUs (AMD EPYC).", "r²SCAN+U single point, 84 runs (spin-polarised): from 18 s (32 atoms, 90 k-points) to 6.5 min (64 atoms, 40 k-points, 525 eV cutoff) on 16 vCPUs, summing to 2.7 h.", "Together these used 44 vCPU-hours."]}}